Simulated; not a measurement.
{"property": "formation energy and charge levels of a defect in a 2D semiconductor or insulator", "host": "monolayer HfS₂ (1T)", "formula": "HfS2", "defect": "N on a site of S beside N on a site of S across the layer", "symbol": "N_S–N_S(across)", "series": ["Atoms on a site of S, beside another of the same across the layer, in monolayer HfS₂, with what is put in changing", "Monolayers with N on the site of an anion beside N on the site of an anion across the layer, with the host changing"], "method": "Plane-wave PAW DFT in our DFT code, on a free-standing monolayer that repeats only in its plane, with no symmetry and no vibrations. r²SCAN+rVV10 made 102 rough relaxations in a cell of 36 sites at one k-point, from different sites, remade bonds, random moves and net spins, and from the lowest neutral shapes among 120 relaxations in a learned potential. The search had no starts from the learned potential PET-MAD. In 3,051 other cases its starts gave a neutral form over 0.1 eV (4% of a typical gap) below the other first starts' in 1.0%, and such a form of another defect in 2.4%. That test covered only neutral states. r²SCAN+rVV10 relaxed the lowest few at each charge in the main cell of 108 sites at Γ, and HSE06, which has no dispersion here, relaxed the lowest few of those, and each charge's shape at the next. r²SCAN+rVV10 also tried HSE06's lowest. rev-vdW-DF2 relaxed only r²SCAN+rVV10's lowest, or failing that HSE06's. Each of these three functionals has its own lattice, which is held. Forces were brought under 0.025 eV/Å. The charges from −2 to +2 were tried. The screened hybrid is a single point on HSE06's structure. It is r²SCAN with a share of exact exchange that follows the sheet's calculated screening, from 10% at short range to 100% at long range. Spin–orbit coupling is only in the values that name it, which are single points with any moment along the normal. Each listed charge's lowest state in the main cell was tested by our DFT code's search for lower electronic states. A charged cell is corrected to a lone defect by our own form of the dielectric-slab correction (after Komsa and others, Phys. Rev. X 4, 031044), with r²SCAN+rVV10's static polarisabilities and the far atoms' potentials.", "lab_check_and_known_error": "This kind missed its lab check for levels, sites and ionisation energies, and passed it for the type of doping. The levels were measured by tunnelling in Mo and W dichalcogenides on substrates, while these sheets are free, and are themselves uncertain by 0.1 to 0.35 eV. With spin–orbit shifts added, HSE06's one-electron levels missed 21 measured depths by 0.30 eV on average (14% of the gap, against a mark of 10%), mostly by being shallower, and ordered 87% of clearly different pairs rightly. Its charge transition levels missed 12 by 0.29 eV (15%), the screened hybrid's by 0.27 (14%), and both ordered only 55% rightly. HSE06 had the measured type of doping in 24 of 26 cases, and the site, shape or spin in 10 of 14, some of them measured on thicker crystals, and two hosts' ionisation energies missed by 3% on average. Before doubtful measurements were set aside those were 25 of 29, 10 of 15 and, for three hosts, 6%. No formation energy was checked against a measurement. In r²SCAN+rVV10, and mostly in Mo and W dichalcogenides, a cell about twice as large moved formation energies and levels by 0.02 eV on average (under 1% of the mean energy or gap), though a shallow carrier's can move by 0.2. In that functional VASP repeated 49 formation energies to 0.02 eV on average (0.7% of their mean size), and 99 levels to under 0.01 eV (0.3% of the gap). In 59 cases from across this kind, a search with three times the starts found an HSE06 state that was over 0.1 eV lower (4% of a typical gap) at 10 of 195 charges, by up to 0.85 eV, though at none in a Mo or W dichalcogenide.", "definitions": "A defect counts as named while its guests stay near their sites and no other atom leaves its own by most of a bond. Other defects of the same atoms, such as swaps, weren't searched in full. Charge transition levels are thermodynamic, between the lowest shapes and spins found at each charge, and include the weakly screened energy of charging a sheet in vacuum. Of the band gaps, only the screened hybrid's and G₀W₀'s have that energy too, so a level just beyond another method's edge (a negative depth) can be inside a free sheet's gap. The screened hybrid's depths can be a few tenths of an eV too large, as its gap is mostly wider than G₀W₀'s and lacks spin–orbit coupling. A substrate or a dielectric would narrow the gap, and make donors and acceptors shallower. A carrier spreads over the cell if its mean weight on the outer half of the atoms is over 60% of that on all. A charge that is only such a carrier isn't counted, and a method that doesn't hold a charge has no value for its levels. A defect that is positive at mid-gap acts as a donor, and one that is negative as an acceptor, while a neutral one may still be a deep trap. There two charges are given where a level lies within 0.1 eV, and a neutral defect's spread carrier counts as given up. The screening length is 2π times the in-plane polarisability. One-electron levels are Kohn–Sham eigenvalues above that method's valence band, aligned by the far atoms with no charge correction. They're among the ten bands on either side of the last filled one, less those that spread over the cell. Without spin or spin–orbit coupling each holds two electrons. HSE06's solid reservoirs have r²SCAN+rVV10's cells, which are scaled to its own minimum unless they hold layers, chains or molecules. In a limit that is rich in one of the host's elements, the monolayer sets the other's, and no further compound is considered. A method in which the monolayer is unstable against its elements has no such limits. Heights count from the bent sheet, and nearest atoms are in Å from the defect's middle, with z along the normal. Moments are Hirshfeld's. A small v is a vacancy.", "notes": ["N_S–N_S(across)(+2) ended with another shape in rev-vdW-DF2 than it started with.", "N_S–N_S(across)(0) is counted, in r²SCAN+rVV10 and the runs that start from it, with a net spin of 2 μB (but nearer 0 with spin–orbit coupling, where it's free) and another shape. There: One N lies 0.63 Å inwards and 0.05 Å sideways from a site of S, with 3 Hf at 1.99 and 2.06 (×2) Å. One N lies 0.63 Å inwards and 0.05 Å sideways from a site of S, with 3 Hf at 1.99 and 2.06 (×2) Å. The two sites are 3.56 Å apart. Of the host's atoms, these have drawn together: Hf–Hf from 3.63 to 3.09 Å. The N and the other N are 2.72 Å apart.", "In HSE06 and the screened hybrid the charge +1 is stable over less than 0.15 eV, which is within the method's error."], "host_values": {"lattice_constants_Å": {"HSE06": [3.649], "r²SCAN+rVV10": [3.633], "rev-vdW-DF2": [3.629]}, "bonds_in_HSE06_Å": {"Hf–S": [2.55]}, "band_gap_eV": {"HSE06": 2.18, "screened hybrid": 3.05, "r²SCAN+rVV10": 1.63, "rev-vdW-DF2": 1.22, "r²SCAN+rVV10 with spin–orbit coupling": 1.56, "G₀W₀ from r²SCAN, on HSE06's structure": 3.04}, "valence_band_from_the_vacuum_eV": {"HSE06": -7.06, "screened hybrid": -7.5, "r²SCAN+rVV10": -6.71, "rev-vdW-DF2": -6.52, "r²SCAN+rVV10 with spin–orbit coupling": -6.64}, "static_screening_length_in_r²SCAN+rVV10_Å": 101.8, "carriers_trapped_by_the_perfect_sheet": {"about": "In the same cells and methods, the sheet with no defect was searched for a pair of holes or of electrons that traps itself, from joined atoms and broken bonds, and in HSE06 for a single carrier, from a few distortions. A positive depth means that they are lower trapped than in the band, and a negative one that the state is metastable. No barrier to trapping was calculated, and none of this was checked against a measurement.", "states": [{"carriers": "two holes", "structure_in_HSE06": "Of the host's atoms, these have drawn together: S–S from 3.65 to 2.09 Å. Of the host's atoms, these have drawn apart: Hf–S from 2.55 to 3.66 Å (×2). The sheet bends by 0.2 Å across the cell.", "transition": "(+2/0)", "above_the_valence_band_eV": {"HSE06": -0.27, "screened hybrid": 0.06, "r²SCAN+rVV10": -0.7}}]}, "formation_energy_eV_per_formula_unit": {"HSE06": -5.32, "r²SCAN+rVV10": -5.21, "rev-vdW-DF2": -4.72}}, "formation_energy_when_neutral_eV": {"caution": "Some of these results are doubtful; see the notes after them.", "from N₂ gas and α-S": {"HSE06": 4.18, "r²SCAN+rVV10": 3.63, "rev-vdW-DF2": 2.99}, "on the two limits": "They are lower bounds, since a guest's own compounds with the host's elements may form first, which can raise them by several eV.", "Hf-rich, with N from N₂ gas": {"HSE06": -1.14, "r²SCAN+rVV10": -1.58, "rev-vdW-DF2": -1.73}, "S-rich, with N from N₂ gas": {"HSE06": 4.18, "r²SCAN+rVV10": 3.63, "rev-vdW-DF2": 2.99}, "notes_on_the_results": {"caution": ["The defect overlaps its images, so this value depends on the cell's size. In r²SCAN+rVV10 it moves by +0.43 eV from Γ to the zone's boundary. In r²SCAN+rVV10 and rev-vdW-DF2 a carrier spreads over the cell, unlike in HSE06. At the charge 0, r²SCAN+rVV10 has another shape or spin than HSE06, and rev-vdW-DF2 starts from that."]}}, "energy_to_part_it_into_its_two_neutral_defects_eV": {"HSE06": 0.26, "r²SCAN+rVV10": -0.32, "rev-vdW-DF2": -0.32}, "charge_with_the_Fermi_level_at_mid_gap": {"HSE06": "-2", "screened hybrid": "-2", "r²SCAN+rVV10": "-2", "rev-vdW-DF2": "-1 or -2"}, "charges_stable_within_the_gap": {"HSE06": [2, 1, 0, -2], "screened hybrid": [2, 1, 0, -2]}, "charge_transition_levels": [{"transition": "(+2/+1)", "from_the_vacuum_eV": {"HSE06": -6.69, "screened hybrid": -6.8, "r²SCAN+rVV10": -6.8, "rev-vdW-DF2": -6.74, "r²SCAN+rVV10 with spin–orbit coupling": -6.8}, "above_the_valence_band_eV": {"HSE06": 0.36, "screened hybrid": 0.69, "r²SCAN+rVV10": -0.1, "rev-vdW-DF2": -0.22, "r²SCAN+rVV10 with spin–orbit coupling": -0.16}, "below_the_conduction_band_eV": {"HSE06": 1.82, "screened hybrid": 2.36, "r²SCAN+rVV10": 1.72, "rev-vdW-DF2": 1.44, "r²SCAN+rVV10 with spin–orbit coupling": 1.72}}, {"transition": "(+1/0)", "caution": "Some of these results are doubtful; see the notes after them.", "from_the_vacuum_eV": {"HSE06": -6.63, "screened hybrid": -6.7, "r²SCAN+rVV10": -6.92, "rev-vdW-DF2": -7.34, "r²SCAN+rVV10 with spin–orbit coupling": -7.02}, "above_the_valence_band_eV": {"HSE06": 0.43, "screened hybrid": 0.79, "r²SCAN+rVV10": -0.21, "rev-vdW-DF2": -0.82, "r²SCAN+rVV10 with spin–orbit coupling": -0.38}, "below_the_conduction_band_eV": {"HSE06": 1.75, "screened hybrid": 2.26, "r²SCAN+rVV10": 1.84, "rev-vdW-DF2": 2.04, "r²SCAN+rVV10 with spin–orbit coupling": 1.94}, "notes_on_the_results": {"caution": ["The defect overlaps its images, so this value depends on the cell's size. In r²SCAN+rVV10 it moves by +0.34 eV from Γ to the zone's boundary. In r²SCAN+rVV10, rev-vdW-DF2 and r²SCAN+rVV10 with spin–orbit coupling a carrier spreads over the cell, unlike in HSE06. At the charge 0, r²SCAN+rVV10 has another shape or spin than HSE06, and rev-vdW-DF2 starts from that."]}}, {"transition": "(0/-1)", "caution": "Some of these results are doubtful; see the notes after them.", "from_the_vacuum_eV": {"HSE06": -6.21, "screened hybrid": -6.4, "r²SCAN+rVV10": -6.49, "rev-vdW-DF2": -6.31, "r²SCAN+rVV10 with spin–orbit coupling": -6.43}, "above_the_valence_band_eV": {"HSE06": 0.85, "screened hybrid": 1.09, "r²SCAN+rVV10": 0.22, "rev-vdW-DF2": 0.21, "r²SCAN+rVV10 with spin–orbit coupling": 0.21}, "below_the_conduction_band_eV": {"HSE06": 1.33, "screened hybrid": 1.96, "r²SCAN+rVV10": 1.4, "rev-vdW-DF2": 1.01, "r²SCAN+rVV10 with spin–orbit coupling": 1.35}, "notes_on_the_results": {"caution": ["A carrier spreads over the cell at one of the two charges, so this value depends on the cell's size. In r²SCAN+rVV10 it moves by -0.18 eV from Γ to the zone's boundary. At the charge 0, r²SCAN+rVV10 has another shape or spin than HSE06, and rev-vdW-DF2 starts from that. In HSE06 the charge -1 is never the lowest (negative U)."]}}, {"transition": "(-1/-2)", "caution": "Some of these results are doubtful; see the notes after them.", "from_the_vacuum_eV": {"HSE06": -6.44, "screened hybrid": -6.47, "r²SCAN+rVV10": -6.13, "rev-vdW-DF2": -5.94, "r²SCAN+rVV10 with spin–orbit coupling": -6.08}, "above_the_valence_band_eV": {"HSE06": 0.61, "screened hybrid": 1.02, "r²SCAN+rVV10": 0.58, "rev-vdW-DF2": 0.58, "r²SCAN+rVV10 with spin–orbit coupling": 0.56}, "below_the_conduction_band_eV": {"HSE06": 1.57, "screened hybrid": 2.03, "r²SCAN+rVV10": 1.04, "rev-vdW-DF2": 0.64, "r²SCAN+rVV10 with spin–orbit coupling": 1.0}, "notes_on_the_results": {"caution": ["A carrier spreads over the cell, so this is a shallow, band-like level whose depth is mostly set by the cell's size, above all in the screened hybrid. In r²SCAN+rVV10 it moves by -0.19 eV from Γ to the zone's boundary. In HSE06 the charge -1 is never the lowest (negative U)."]}}, {"transition": "(0/-2)", "caution": "Some of these results are doubtful; see the notes after them.", "from_the_vacuum_eV": {"HSE06": -6.33, "screened hybrid": -6.44, "r²SCAN+rVV10": -6.31, "rev-vdW-DF2": -6.12, "r²SCAN+rVV10 with spin–orbit coupling": -6.25}, "above_the_valence_band_eV": {"HSE06": 0.73, "screened hybrid": 1.06, "r²SCAN+rVV10": 0.4, "rev-vdW-DF2": 0.4, "r²SCAN+rVV10 with spin–orbit coupling": 0.39}, "below_the_conduction_band_eV": {"HSE06": 1.45, "screened hybrid": 2.0, "r²SCAN+rVV10": 1.22, "rev-vdW-DF2": 0.83, "r²SCAN+rVV10 with spin–orbit coupling": 1.17}, "notes_on_the_results": {"caution": ["The defect overlaps its images, so this value depends on the cell's size. In r²SCAN+rVV10 it moves by -0.19 eV from Γ to the zone's boundary. In r²SCAN+rVV10, rev-vdW-DF2 and r²SCAN+rVV10 with spin–orbit coupling a carrier spreads over the cell, unlike in HSE06. At the charge 0, r²SCAN+rVV10 has another shape or spin than HSE06, and rev-vdW-DF2 starts from that."]}}], "agreement_of_the_methods": "HSE06, r²SCAN+rVV10 and rev-vdW-DF2 agree on the sign of the formation energy from the elements, and span 1.19 eV, or 28% of the largest. HSE06, screened hybrid, r²SCAN+rVV10 and rev-vdW-DF2 agree on its charge at mid-gap, though a level lies close to there. From the vacuum, the 4 functionals' (+2/+1) levels span 0.11 eV, or 5% of HSE06's gap. From the vacuum, the 4 functionals' (+1/0) levels span 0.71 eV, or 33% of HSE06's gap. From the vacuum, the 4 functionals' (0/-1) levels span 0.28 eV, or 13% of HSE06's gap. From the vacuum, the 4 functionals' (-1/-2) levels span 0.53 eV, or 24% of HSE06's gap. From the vacuum, the 4 functionals' (0/-2) levels span 0.32 eV, or 15% of HSE06's gap.", "states": [{"charge": 2, "method": "HSE06", "net_spin_μB": 0, "structure": "One N lies 0.98 Å inwards and 0.60 Å sideways from a site of S, with 1 N at 1.25 Å and 2 Hf at 2.18 Å. From it, that site's other neighbours are 1 Hf at 3.04 Å. One N lies 0.99 Å inwards and 0.60 Å sideways from a site of S, with 1 N at 1.25 Å and 2 Hf at 2.18 Å. From it, that site's other neighbours are 1 Hf at 3.04 Å. The two sites are 3.55 Å apart. The sheet bends by 0.2 Å across the cell. The N and the other N are 1.25 Å apart.", "Bader_charges_e": ["N -0.65", "N -0.65"], "one_electron_levels_in_the_gap_eV": {"HSE06": ["1.97: empty, 43% on N, 31% on Hf, 26% on S"], "r²SCAN+rVV10 with spin–orbit coupling": ["1.03 (×2): empty"]}, "charge_correction_eV": 1.87, "nearest_atoms": ["N -0.40 0.23 0.44", "N 0.39 -0.23 -0.41", "Hf -1.05 -1.81 0.02", "Hf 1.05 1.81 0.02", "Hf -2.93 1.69 -0.36", "Hf 2.94 -1.70 0.39", "S -2.70 -0.59 -1.48", "S -0.84 2.63 -1.48", "S 0.85 -2.64 1.51", "S 2.71 0.59 1.51", "S 4.46 -0.58 -1.26", "S 2.73 -3.58 -1.25", "S -2.74 3.58 1.27", "S -4.47 0.58 1.27", "S 2.82 2.64 -1.45", "S -0.88 -3.77 -1.44", "S -2.83 -2.65 1.47", "S 0.88 3.77 1.46"]}, {"charge": 1, "method": "HSE06", "net_spin_μB": 1, "structure": "One N lies 0.98 Å inwards and 0.85 Å sideways from a site of S, with 1 N at 1.36 Å and 2 Hf at 2.08 Å. From it, that site's other neighbours are 1 Hf at 3.23 Å. One N lies 1.02 Å inwards and 0.17 Å sideways from a site of S, with 1 N at 1.36 Å and 3 Hf at 2.18 and 2.24 (×2) Å. The two sites are 3.55 Å apart. The sheet bends by 0.2 Å across the cell. The N and the other N are 1.37 Å apart.", "largest_moments_μB": ["N 0.42", "N 0.33", "Hf 0.08"], "Bader_charges_e": ["N -0.84", "N -0.99"], "one_electron_levels_in_the_gap_eV": {"HSE06": ["2.04: down, empty, 43% on Hf, 29% on N, 28% on S"], "r²SCAN+rVV10 with spin–orbit coupling": ["0.00: filled", "1.25: empty"]}, "charge_correction_eV": 0.47, "nearest_atoms": ["N -0.07 0.04 0.51", "N 0.87 -0.50 -0.32", "Hf -0.84 -1.86 0.16", "Hf 1.19 1.66 0.15", "Hf 2.70 -1.56 0.20", "Hf -2.77 1.60 -0.33", "S 0.98 -2.84 1.65", "S 2.95 0.58 1.65", "S -0.68 2.53 -1.40", "S -2.53 -0.68 -1.39", "S 2.78 -3.64 -1.29", "S 4.54 -0.59 -1.29", "S -2.62 3.50 1.32", "S -4.34 0.52 1.32", "S 2.90 2.55 -1.40", "S -0.76 -3.79 -1.39", "S -2.69 -2.74 1.52", "S 1.03 3.71 1.51"], "next_states_found": [{"higher_by_eV": {"HSE06": 0.14}, "net_spin_μB": 1, "structure": "One N lies 1.44 Å inwards and 1.09 Å sideways from a site of S, with 1 S at 1.69 Å and 2 Hf at 2.11 Å. From it, that site's other neighbours are 1 Hf at 3.34 Å. One N lies 0.79 Å inwards from a site of S, with 3 Hf at 2.05 Å. The two sites are 3.55 Å apart. Of the host's atoms, these have drawn together: Hf–Hf from 3.65 to 3.26 Å. The N and the other N are 2.92 Å apart."}]}, {"charge": 0, "method": "HSE06", "net_spin_μB": 0, "structure": "One N lies 1.29 Å inwards and 0.59 Å sideways from a site of S, with 1 S at 1.82 Å and 3 Hf at 2.08, 2.11 and 2.48 Å. One N lies 0.64 Å inwards and 0.17 Å sideways from a site of S, with 3 Hf at 2.02 (×2) and 2.05 Å. The two sites are 3.55 Å apart. Of the host's atoms, these have drawn together: Hf–Hf from 3.65 to 3.25 Å and Hf–Hf from 3.65 to 3.29 Å. The N and the other N are 2.78 Å apart.", "Bader_charges_e": ["N -1.41", "N -1.65"], "one_electron_levels_in_the_gap_eV": {"HSE06": [], "r²SCAN+rVV10 with spin–orbit coupling": []}, "nearest_atoms": ["N -0.68 0.75 0.14", "N 1.34 -0.91 -0.79", "S -0.64 1.93 -1.24", "Hf 2.89 -1.90 0.03", "Hf -0.48 -1.68 -0.30", "Hf 1.41 0.99 -0.02", "Hf -2.72 1.14 0.03", "S 1.03 -2.95 1.42", "S -2.62 -0.89 -1.56", "S 3.11 0.15 1.59", "S -2.53 3.24 1.48", "S 1.20 3.22 1.48", "S -2.37 -2.84 1.28", "S -0.60 -3.92 -1.53", "S 4.84 -0.89 -1.36", "S 3.02 -4.01 -1.41", "Hf -0.63 4.35 0.20", "S 3.07 2.23 -1.42", "S -4.38 0.09 1.47"], "next_states_found": [{"higher_by_eV": {"HSE06": 0.43}, "net_spin_μB": 0, "structure": "One N lies 1.07 Å inwards and 0.38 Å sideways from a site of S, with 1 N at 1.51 Å and 3 Hf at 2.14 (×2) and 2.16 Å. One N lies 1.07 Å inwards and 0.38 Å sideways from a site of S, with 1 N at 1.51 Å and 3 Hf at 2.14 (×2) and 2.16 Å. The two sites are 3.55 Å apart. The N and the other N are 1.52 Å apart."}, {"higher_by_eV": {"HSE06": 0.59}, "net_spin_μB": 2, "structure": "One N lies 0.64 Å inwards and 0.05 Å sideways from a site of S, with 3 Hf at 1.99 and 2.06 (×2) Å. One N lies 0.64 Å inwards and 0.06 Å sideways from a site of S, with 3 Hf at 1.99 and 2.06 (×2) Å. The two sites are 3.55 Å apart. Of the host's atoms, these have drawn together: Hf–Hf from 3.65 to 3.09 Å. The N and the other N are 2.72 Å apart."}]}, {"charge": -1, "method": "HSE06", "net_spin_μB": 1, "structure": "One N lies 0.64 Å inwards and 0.06 Å sideways from a site of S, with 3 Hf at 1.99 and 2.06 (×2) Å. One N lies 0.63 Å inwards and 0.06 Å sideways from a site of S, with 3 Hf at 1.99 and 2.06 (×2) Å. The two sites are 3.55 Å apart. Of the host's atoms, these have drawn together: Hf–Hf from 3.65 to 3.09 Å. The N and the other N are 2.72 Å apart.", "Bader_charges_e": ["N -1.64", "N -1.64"], "holes_spread_over_the_cell": 1, "one_electron_levels_in_the_gap_eV": {"HSE06": [], "r²SCAN+rVV10 with spin–orbit coupling": []}, "charge_correction_eV": 0.51, "nearest_atoms": ["N -0.96 0.56 0.78", "N 0.96 -0.56 -0.79", "Hf 2.55 -1.47 -0.01", "Hf -2.55 1.47 0.01", "Hf 0.77 1.34 0.00", "Hf -0.77 -1.34 0.00", "S -0.88 2.66 -1.52", "S 0.88 -2.66 1.51", "S 2.74 0.57 1.52", "S -2.75 -0.57 -1.52", "S 0.89 3.65 1.43", "S -2.72 -2.60 1.43", "S 2.72 2.60 -1.43", "S -0.89 -3.65 -1.43", "S -4.53 0.53 1.40", "S -2.73 3.66 1.40", "S 2.73 -3.66 -1.40", "S 4.53 -0.53 -1.40"]}, {"charge": -2, "method": "HSE06", "net_spin_μB": 0, "structure": "One N lies 0.63 Å inwards and 0.06 Å sideways from a site of S, with 3 Hf at 1.99 and 2.06 (×2) Å. One N lies 0.63 Å inwards and 0.06 Å sideways from a site of S, with 3 Hf at 1.99 and 2.06 (×2) Å. The two sites are 3.55 Å apart. Of the host's atoms, these have drawn together: Hf–Hf from 3.65 to 3.09 Å. The N and the other N are 2.72 Å apart.", "Bader_charges_e": ["N -1.64", "N -1.64"], "one_electron_levels_in_the_gap_eV": {"HSE06": [], "r²SCAN+rVV10 with spin–orbit coupling": []}, "charge_correction_eV": 1.88, "nearest_atoms": ["N -0.96 0.56 0.78", "N 0.96 -0.56 -0.79", "Hf 2.55 -1.47 0.00", "Hf -2.55 1.47 0.00", "Hf -0.77 -1.34 0.00", "Hf 0.77 1.34 0.00", "S -2.74 -0.57 -1.52", "S -0.88 2.66 -1.52", "S 0.88 -2.66 1.52", "S 2.74 0.57 1.52", "S 0.89 3.65 1.43", "S -2.72 -2.60 1.43", "S -0.89 -3.65 -1.43", "S 2.72 2.60 -1.43", "S -4.53 0.53 1.39", "S -2.73 3.66 1.39", "S 2.73 -3.66 -1.39", "S 4.53 -0.53 -1.39"]}], "lowest_neutral_shapes_of_the_search": [{"method": "r²SCAN+rVV10, roughly, in the small cell", "above_the_lowest_eV": 0.0, "net_spin_μB": 0, "structure": "One N lies 1.30 Å inwards and 0.58 Å sideways from a site of S, with 1 S at 1.84 Å and 3 Hf at 2.08, 2.10 and 2.47 Å. One N lies 0.64 Å inwards and 0.16 Å sideways from a site of S, with 3 Hf at 2.02 (×2) and 2.06 Å. The two sites are 3.57 Å apart. Of the host's atoms, these have drawn together: Hf–Hf from 3.63 to 3.24 Å. The N and the other N are 2.75 Å apart."}, {"method": "r²SCAN+rVV10, roughly, in the small cell", "above_the_lowest_eV": 0.11, "net_spin_μB": 0, "structure": "One N lies 0.60 Å inwards and 0.24 Å sideways from a site of S, with 3 Hf at 1.99, 2.01 and 2.09 Å. One N lies 0.61 Å inwards and 0.24 Å sideways from a site of S, with 3 Hf at 1.99, 2.01 and 2.09 Å. The two sites are 3.56 Å apart. Of the host's atoms, these have drawn together: Hf–Hf from 3.63 to 2.99 Å, Hf–Hf from 3.63 to 3.24 Å (×2) and S–S from 3.56 to 2.22 Å. The sheet bends by 0.2 Å across the cell. The N and the other N are 2.77 Å apart."}, {"method": "r²SCAN+rVV10, roughly, in the small cell", "above_the_lowest_eV": 0.28, "net_spin_μB": 2, "structure": "One N lies 0.63 Å inwards and 0.05 Å sideways from a site of S, with 3 Hf at 2.02 and 2.06 (×2) Å. One N lies 0.63 Å inwards and 0.05 Å sideways from a site of S, with 3 Hf at 2.02 and 2.06 (×2) Å. The two sites are 3.57 Å apart. Of the host's atoms, these have drawn together: Hf–Hf from 3.63 to 3.10 Å. The N and the other N are 2.72 Å apart."}, {"method": "r²SCAN+rVV10, roughly, in the small cell", "above_the_lowest_eV": 0.57, "net_spin_μB": 0, "structure": "One N lies 0.59 Å inwards and 0.30 Å sideways from a site of S, with 3 Hf at 1.98, 2.02 and 2.08 Å. One N lies 0.63 Å inwards and 0.15 Å sideways from a site of S, with 3 Hf at 2.01 and 2.08 (×2) Å. The two sites are 3.57 Å apart. Of the host's atoms, these have drawn together: Hf–Hf from 3.63 to 3.02 Å, Hf–Hf from 3.63 to 3.15 Å and S–S from 3.56 to 2.21 Å. The N and the other N are 2.78 Å apart."}], "run_times": ["r²SCAN+rVV10 single point in our DFT code (36 atoms): 14 s on 4 vCPUs (AMD EPYC).", "r²SCAN+rVV10 rough relaxations of the search, up to eight in turn, in our DFT code, 21 runs (36 atoms): 47 to 1,102 s each on 4 vCPUs (AMD EPYC 9755).", "relaxations with a learned potential, and not DFT (36 atoms): 7 s on one shared H100.", "r²SCAN+rVV10 single point in our DFT code, 7 runs (108 atoms): 45 to 269 s each on 16 vCPUs (AMD EPYC, AMD EPYC 9755).", "r²SCAN+rVV10 relaxation in our DFT code, 9 runs (108 atoms): 185 to 578 s each on 16 vCPUs (AMD EPYC 9755, Intel Xeon 6975P-C).", "HSE06 single point in our DFT code (108 atoms): 14 s on one H200.", "HSE06 relaxation in our DFT code, 15 runs (108 atoms): 17 to 61 s each on one H100.", "HSE06 search for a lower electronic state in our DFT code, 5 runs (108 atoms): 49 to 71 s each on one H100.", "r²SCAN+rVV10 search for a lower electronic state in our DFT code, 7 runs (108 atoms): 552 to 1,720 s each on 16 vCPUs (AMD EPYC 9755).", "screened hybrid single point in our DFT code (108 atoms): 819 s on 16 vCPUs (AMD EPYC).", "screened hybrid single point with a search for a lower electronic state in our DFT code, 5 runs (108 atoms): 65 to 195 s each on one H100.", "rev-vdW-DF2 single point in our DFT code (108 atoms): 36 s on 16 vCPUs (AMD EPYC).", "rev-vdW-DF2 relaxation with a search for a lower electronic state in our DFT code, 5 runs (108 atoms): 127 to 684 s each on 16 vCPUs (AMD EPYC 9755, Intel Xeon 6975P-C).", "r²SCAN+rVV10 spin–orbit single point in our DFT code (108 atoms): 107 s on 32 vCPUs (AMD EPYC).", "r²SCAN+rVV10 spin–orbit single point with a search for a lower electronic state in our DFT code, 5 runs (108 atoms): 25 to 47 s each on one H100."]}